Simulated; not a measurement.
{"formula": "Sr4CoNbO8", "space_group": "Cmmm", "property": "spin–orbit splittings at the band edges", "method": {"name": "r²SCAN with spin–orbit coupling", "program": "dft", "known_error": "In our tests on 11 semiconductors with no atom heavier than tellurium, r²SCAN's split-off energies were typically 5% under the measured ones (in Carrier and Wei, arXiv:cond-mat/0403409), while its gaps are usually too narrow, and its spin splittings have had only one test against measurement (Sakano et al., arXiv:1205.3005)."}, "notes": ["The bands, and so the gap, were made self-consistent with spin–orbit coupling, with no atom moved.", "The crystal has an inversion, which with time reversal keeps every level twofold, so no band's spins are split.", "Coordinates of k are in the reciprocal axes of the conventional cell.", "The remaining notes are on the crystal's structure and ground state.", "In a compound of low-spin Fe, Co or Ni without moments, the gap in r²SCAN+U can be too wide as well as too narrow."], "values": {"r²SCAN_gap_without_the_coupling_eV": 1.59, "r²SCAN_gap_with_the_coupling_eV": 1.57, "valence_top_at": "zone-boundary point k = (0, 1, 0)", "conduction_bottom_at": "zone-boundary point k = (0, 1, 0)", "valence_spin_splitting_meV": 0, "valence_spin_splitting_coefficient_α_eV_Å": 0, "conduction_spin_splitting_meV": 0, "conduction_spin_splitting_coefficient_α_eV_Å": 0}, "structure": {"cell": {"a": 5.456, "b": 12.669, "c": 5.439}, "sites": [["Sr", "4i", 0, 0.3515, 0], ["Sr", "4j", 0, 0.1442, 0.5], ["Co", "2a", 0, 0, 0], ["Nb", "2c", 0.5, 0, 0.5], ["O", "4i", 0, 0.1575, 0], ["O", "4j", 0, 0.3399, 0.5], ["O", "8o", 0.2467, 0, 0.2468]], "relaxed_in": "r²SCAN+U (U = 2.3 eV on Co)", "starting_structure": "a calculated one from the Materials Project"}, "ground_state": {"method": "r²SCAN+U", "program": "dft", "energy_above_hull_meV_per_atom": 0, "magnetic_order": "none"}, "notes_on_the_results": {"notes": ["Without the coupling, neither edge is a threefold level that lies clear of the other bands, so no split-off energy is given."]}, "run_times": {"this_property": ["r²SCAN single point, 2 runs (14 atoms): 7 s (75 k-points) and 12 s (200 k-points) on 4 vCPUs (AMD EPYC).", "r²SCAN single point with band energies, 2 runs (14 atoms, 75 k-points): 11 s (bands at 4 k-points) and 21 s (bands at 62 k-points) on 4 vCPUs (AMD EPYC).", "r²SCAN+SOC single point with band energies (14 atoms, 75 k-points, with a search for the band edges over many further k-points): 12 s on 16 vCPUs (AMD EPYC).", "Together these used 6.6 vCPU-minutes."]}}